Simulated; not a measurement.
{"formula": "FeO", "space_group": "C2/m", "property": "a calculation that gave no result", "of": "a U for most anions' p and metals' d shells, and the gap", "method": {"name": "ACBN0, starting from the crystal as relaxed in r²SCAN+U (U = 2.5 eV on Fe)", "program": "Octopus 16.4", "in_general": "ACBN0 gives most anions' p shells and most metals' filled or filling d shells a U, from their Hartree–Fock energy, self-consistently in PBEsol without spin–orbit coupling. Its orbitals aren't orthogonalised, which can change gaps by 1 eV. A magnet starts from its ground state's order, and its orbitals' states aren't searched. On 67 crystals, four magnetic, our tests missed measured gaps by 0.5 eV on average, and by up to 2.4. Our own scripts read the gaps from them.", "caveats": ["Real wüstite lacks some of its Fe. This is ideal FeO, starting from the slightly rhombohedral cell that was measured at 10 K."]}, "notes": ["Its times may leave out other runs that it had begun."], "structure": {"cell": {"a": 5.113, "b": 3.202, "c": 3.185, "beta": 127.23}, "sites": [["Fe", "2a", 0, 0, 0], ["O", "2d", 0, 0.5, 0.5]], "relaxed_in": "r²SCAN+U (U = 2.5 eV on Fe)", "starting_structure": "a measured one from the Crystallography Open Database"}, "notes_on_the_results": {"notes": ["With ACBN0's U's the electrons did not reach self-consistency."]}, "run_times": {"this_calculation": ["Octopus, PBEsol ACBN0 self-consistent DFT+U ground state, with its SCF unconverged (4 atoms, 144 k-points, 18×18×30 real-space grid, spin-polarised): 31 min on 16 vCPUs (Intel Xeon)."]}}